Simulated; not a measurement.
{"material": "amorphous Al₄₅Mg₂₉Hf₁₄Si₁₂ oxide", "family": "amorphous high-κ oxides", "design": {"base": "Al", "second": "Hf", "second_percent": 14, "third": "Si", "third_percent": 12, "fourth": "Mg", "fourth_percent": 29, "nitrogen": 0}, "nominal_atomic_percent": {"Al": 18.11, "Hf": 5.63, "Mg": 11.67, "O": 59.76, "Si": 4.83}, "method": "One cell of this glass, which learned potentials quenched from the melt and DFT then relaxed. One cell's values scatter about the glass's. Springs kept the hot anions from pairing. So fast a quench leaves more disorder than a real glass has, and the composition may really crystallise or unmix. VASP then calculated the cells in r²SCAN+rVV10 at one k-point, without spin. A cell counts as relaxed if no force is over 0.15 eV/Å. A learned potential proposes how the ions follow a strain or a field, and directions in which it slides are pinned. That can leave one cell's modulus a fifth too high. The moduli are Voigt's averages, an upper bound. Neighbours are counted within 1.32 times the cation's usual distance to its three nearest anions, and their means are over the cations. The mean bond length averages each kind of bond's median. The formation energy is from the elements' crystals and molecules, whose runs had their own cutoff and k-meshes, with no correction. The electrons' responses are plain r²SCAN's. The spectrum is of independent electrons on a finer mesh, with the empty bands raised by HSE06's shift. Tauc's line is fitted where α is 30,000 to 200,000 per cm, and no gap is given where it ends well below the cells' lowest transitions. The index is at 633 nm, from ε∞ in a finite field, with that spectrum's dispersion.", "check_against_measurements": {"summary": "Against measurements on dense films and bulk glasses of oxides and oxynitrides, this method's mean error, and its root-mean-square error in a change, were: density 1% low and 5% (45 cases); Young's modulus 18% low and 21% (29 cases); index 1% high and 3% (34 cases); dielectric constant κ 3% low and 37% (76 cases); Tauc gap 13% low and 23% (31 cases, and 1 with no value). Over amorphous materials of all sorts, they were 1% high and 2% for 50 bond lengths, and 1% high and 13% for 53 coordination numbers. No formation energy or thermal conductivity was compared.", "properties": {"density": {"bar": "met", "least_change_taken_as_resolved": "12%"}, "Young's modulus": {"bar": "missed, with an error in a change of 21% (23% among films), against a bar of 11% and 64% for predicting no change", "least_change_taken_as_resolved": "26%"}, "refractive index": {"bar": "missed, with an error in a change of 4.1% among films, against a bar of 3.5% and 19% for predicting no change", "least_change_taken_as_resolved": "7%"}, "dielectric constant κ": {"bar": "missed, with an error in a change of 37% (45% among films), against a bar of 15% and 90% for predicting no change", "least_change_taken_as_resolved": "57%"}, "Tauc gap": {"bar": "missed, with an error in a change of 23%, against a bar of 9% and 39% for predicting no change", "least_change_taken_as_resolved": "26%"}, "mean bond length": {"bar": "missed, with an error in a change of 2.7% among films, against a bar of 2% and 22% for predicting no change", "least_change_taken_as_resolved": "4%"}, "mean coordination number": {"bar": "missed, with an error in a change of 13% (15% among films), against a bar of 10% and 69% for predicting no change", "least_change_taken_as_resolved": "17%"}}}, "atoms_in_the_cell": {"Al": 18, "Hf": 6, "Mg": 12, "O": 61, "Si": 5}, "density_g_per_cm3": 4.12, "youngs_modulus_gpa": 124.584, "mean_coordination": 4.634, "mean_bond_length_angstrom": 1.899, "formation_energy_ev_per_atom": -3.195, "static_dielectric_constant": 9.174, "refractive_index": 1.718, "tauc_gap_ev": 5.723, "bulk_modulus_gpa": 110.404, "shear_modulus_gpa": 47.481, "electronic_dielectric_constant": 2.897, "hse06_gap_between_levels_at_gamma_ev": 4.841, "failures": [], "structure_from_the_learned_potential": {"cubic_cell_side_angstrom": 10.617, "positions_angstrom": {"Al": [[4.176, 4.076, 4.685], [0.794, 8.113, 7.134], [10.043, 5.827, 2.975], [4.769, 0.912, 9.883], [5.68, 6.63, 5.411], [6.846, 1.719, 7.96], [7.635, 1.829, 5.005], [4.709, 3.651, 0.937], [5.501, 8.967, 0.257], [1.26, 8.347, 10.074], [3.095, 7.553, 1.238], [0.992, 8.705, 2.737], [8.271, 7.541, 6.887], [7.583, 4.634, 7.613], [2.069, 2.243, 6.138], [10.023, 2.994, 6.251], [7.578, 4.916, 0.016], [7.338, 9.001, 4.242]], "Hf": [[8.854, 8.194, 0.971], [6.557, 6.306, 2.277], [9.418, 10.354, 6.345], [1.887, 3.152, 2.528], [4.151, 3.178, 8.081], [4.006, 9.789, 4.866]], "Mg": [[8.415, 5.103, 4.884], [2.094, 4.994, 10.179], [1.761, 1.503, 9.97], [7.337, 1.477, 0.679], [2.952, 10.491, 1.625], [9.69, 3.203, 9.475], [9.869, 6.137, 9.136], [9.027, 3.405, 2.204], [1.239, 5.467, 5.703], [3.001, 10.476, 7.882], [3.329, 6.715, 8.216], [1.216, 0.243, 4.635]], "O": [[10.464, 1.394, 9.695], [8.702, 1.47, 2.152], [2.827, 5.236, 4.321], [10.175, 7.551, 2.441], [2.475, 1.994, 8.059], [5.98, 0.032, 0.142], [0.294, 4.646, 9.731], [1.595, 8.999, 8.487], [7.922, 1.364, 9.319], [9.411, 10.023, 8.258], [4.966, 8.25, 9.32], [7.036, 8.49, 7.691], [5.984, 4.911, 0.822], [4.123, 7.572, 4.688], [4.27, 0.53, 3.142], [4.148, 8.9, 1.314], [3.215, 0.18, 9.982], [8.767, 3.175, 4.955], [0.469, 9.336, 5.907], [4.406, 9.314, 6.979], [7.734, 1.151, 6.61], [1.923, 6.828, 6.87], [10.615, 10.246, 3.044], [0.047, 1.332, 6.17], [1.888, 1.627, 1.35], [8.234, 5.161, 2.988], [6.736, 7.326, 4.062], [7.894, 5.531, 9.05], [8.479, 8.67, 5.539], [10.233, 5.822, 4.699], [5.551, 5.103, 4.592], [5.214, 1.13, 8.186], [5.782, 2.327, 1.705], [10.235, 7.744, 10.207], [9.035, 3.621, 7.58], [9.867, 7.244, 7.502], [8.578, 0.434, 4.449], [6.701, 7.977, 1.108], [8.162, 9.413, 2.677], [6.101, 2.164, 4.345], [3.692, 3.209, 6.084], [0.183, 4.309, 2.361], [2.331, 9.54, 3.633], [6.299, 3.442, 7.722], [8.312, 3.394, 0.349], [1.67, 2.207, 4.259], [2.456, 6.974, 10.298], [4.61, 2.675, 10.088], [4.022, 3.144, 3.2], [8.321, 6.243, 0.892], [8.898, 10.1, 0.226], [0.984, 3.697, 6.359], [5.948, 9.856, 4.721], [2.108, 7.161, 2.751], [3.456, 4.848, 8.739], [2.806, 0.491, 5.908], [4.387, 6.442, 2.305], [3.034, 4.214, 1.098], [7.495, 5.96, 6.369], [5.085, 6.852, 7.09], [1.583, 9.017, 1.06]], "Si": [[5.449, 8.331, 7.771], [5.11, 1.883, 3.12], [9.237, 0.359, 9.526], [3.386, 6.601, 3.61], [9.097, 0.131, 2.925]]}}, "structure_relaxed_by_dft": {"cubic_cell_side_angstrom": 10.612, "positions_angstrom": {"Al": [[4.168, 4.071, 4.687], [0.804, 8.113, 7.117], [10.037, 5.827, 2.966], [4.753, 0.907, 9.881], [5.673, 6.628, 5.407], [6.834, 1.706, 7.953], [7.632, 1.821, 5.006], [4.702, 3.658, 0.928], [5.502, 8.973, 0.277], [1.258, 8.352, 10.065], [3.081, 7.556, 1.236], [0.988, 8.7, 2.742], [8.282, 7.529, 6.877], [7.579, 4.626, 7.612], [2.066, 2.242, 6.142], [10.022, 2.994, 6.254], [7.57, 4.924, 0.011], [7.339, 8.981, 4.232]], "Hf": [[8.851, 8.195, 0.971], [6.547, 6.302, 2.273], [9.416, 10.347, 6.329], [1.89, 3.157, 2.528], [4.15, 3.173, 8.078], [4.008, 9.783, 4.865]], "Mg": [[8.407, 5.093, 4.871], [2.096, 5.0, 10.178], [1.755, 1.494, 9.967], [7.326, 1.492, 0.675], [2.95, 10.481, 1.629], [9.694, 3.209, 9.475], [9.868, 6.14, 9.136], [9.014, 3.409, 2.187], [1.229, 5.468, 5.703], [2.998, 10.472, 7.879], [3.335, 6.7, 8.206], [1.219, 0.25, 4.627]], "O": [[10.454, 1.398, 9.691], [8.689, 1.478, 2.149], [2.82, 5.227, 4.321], [10.169, 7.549, 2.444], [2.473, 1.984, 8.064], [5.972, 0.045, 0.152], [0.297, 4.652, 9.727], [1.59, 9.002, 8.477], [7.905, 1.358, 9.315], [9.404, 10.021, 8.246], [4.983, 8.255, 9.328], [7.047, 8.473, 7.687], [5.976, 4.912, 0.813], [4.124, 7.566, 4.685], [4.265, 0.527, 3.135], [4.147, 8.894, 1.331], [3.204, 0.167, 9.989], [8.763, 3.17, 4.964], [0.475, 9.331, 5.889], [4.406, 9.304, 6.977], [7.728, 1.135, 6.608], [1.938, 6.83, 6.857], [0.006, 10.247, 3.028], [0.052, 1.331, 6.169], [1.897, 1.63, 1.351], [8.223, 5.146, 2.976], [6.733, 7.31, 4.062], [7.893, 5.537, 9.041], [8.481, 8.655, 5.528], [10.219, 5.817, 4.692], [5.543, 5.099, 4.589], [5.198, 1.127, 8.185], [5.77, 2.336, 1.702], [10.232, 7.742, 10.201], [9.029, 3.611, 7.585], [9.878, 7.237, 7.494], [8.593, 0.442, 4.446], [6.698, 7.979, 1.116], [8.163, 9.409, 2.677], [6.1, 2.159, 4.34], [3.694, 3.203, 6.086], [0.182, 4.307, 2.355], [2.334, 9.531, 3.635], [6.291, 3.434, 7.721], [8.301, 3.397, 0.337], [1.674, 2.212, 4.26], [2.454, 6.979, 10.283], [4.584, 2.666, 10.089], [4.006, 3.138, 3.207], [8.311, 6.247, 0.893], [8.899, 10.104, 0.235], [0.986, 3.7, 6.362], [5.952, 9.843, 4.709], [2.106, 7.156, 2.752], [3.467, 4.846, 8.749], [2.807, 0.495, 5.905], [4.388, 6.437, 2.304], [3.033, 4.229, 1.113], [7.502, 5.949, 6.368], [5.089, 6.849, 7.088], [1.584, 9.002, 1.063]], "Si": [[5.456, 8.329, 7.774], [5.1, 1.885, 3.117], [9.225, 0.358, 9.519], [3.386, 6.591, 3.609], [9.096, 0.135, 2.917]]}}, "run_times": ["melt and quench on the learned potential PET-MAD-S 1.6 (with VASP's single points, to correct its pressure), 6 runs (97 to 102 atoms): 6,271 to 9,465 s each on 4 vCPUs (AMD EPYC).", "r²SCAN+rVV10 relaxation in VASP, 6 runs (97 to 102 atoms): 252 to 492 s each on 16 vCPUs (AMD EPYC, Intel Xeon).", "r²SCAN response to a field in VASP, 4 runs (97 to 102 atoms): 477 to 1,339 s each on 16 vCPUs (AMD EPYC, Intel Xeon).", "r²SCAN+rVV10 force constants in VASP, 4 runs (97 to 102 atoms): 557 to 876 s each on 16 vCPUs (AMD EPYC).", "r²SCAN+rVV10 elastic constants in VASP, 6 runs (97 to 102 atoms): 644 to 1,357 s each on 16 vCPUs (AMD EPYC, Intel Xeon).", "HSE06 levels in VASP, 4 runs (97 to 102 atoms): 94 to 210 s each on 16 vCPUs (AMD EPYC, Intel Xeon).", "r²SCAN optical spectrum in VASP, 4 runs (97 to 102 atoms): 314 to 1,259 s each on 16 vCPUs (AMD EPYC, Intel Xeon)."]}